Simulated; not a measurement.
{"formula": "Fe2NiPd6", "space_group": "Fmmm", "property": "electric field gradients and quadrupole couplings", "method": {"name": "r²SCAN", "program": "our DFT code", "known_error": "In our tests on 74 crystals, none a known magnet or with a U, 83 quadrupole couplings lay typically 10% from the measured ones, but small ones can be far off, and in four salts with nearly degenerate d orbitals Fe's Mössbauer splittings were mostly 1.6 to 3 times too large."}, "notes": ["The gradients are for atoms at rest. Vzz is the tensor's principal value of largest size. A coupling is the size of eQVzz/h, for the isotope's tabulated quadrupole moment Q (Stone, IAEA, INDC(NDS)-0833, 2021). A site's number counts its element's sites in the structure's order.", "The gradient at Ni is less sure than the known error says. In our repeats of gradients over 0.3 × 10²¹ V/m² that passed our other checks, our DFT code's and VASP's sizes differed by over a quarter at 17 of 48 sites of Ni and 12 of 44 of Ir, against 4% of all others.", "The gradients are those of the magnetic state, whose order, uneven filling of the orbitals or slight distortion can give a site a gradient or an asymmetry that the structure's symmetry forbids. Where it makes a site's atoms differ, the largest is given. An NQR line leaves out the hyperfine field of that order, which would split it.", "The remaining notes are on the crystal's structure and ground state.", "r²SCAN can give a metal moments that are too large, or that the real one lacks, and can choose the wrong order."], "caution": "Some of these results are doubtful; see the notes after them.", "structure": {"cell": {"a": 3.915, "b": 10.901, "c": 11.785}, "sites": [["Fe", "8i", 0, 0, 0.3429], ["Ni", "4a", 0, 0, 0], ["Pd", "8h", 0, 0.3398, 0], ["Pd", "16m", 0, 0.1543, 0.1684]], "relaxed_in": "r²SCAN", "starting_structure": "a calculated one from the Alexandria database"}, "values": {"sites": {"Fe": {"Vzz_1e21_V_per_m2": -1.05, "asymmetry": 0.63}, "Ni": {"Vzz_1e21_V_per_m2": 0.71, "asymmetry": 1.0, "isotope": "61Ni", "quadrupole_coupling_size_MHz": 2.77, "highest_NQR_line_MHz": 1.6}, "Pd1": {"Vzz_1e21_V_per_m2": 1.81, "asymmetry": 0.87, "isotope": "105Pd", "quadrupole_coupling_size_MHz": 28.9, "highest_NQR_line_MHz": 7.8}, "Pd2": {"Vzz_1e21_V_per_m2": 2.2, "asymmetry": 0.53, "isotope": "105Pd", "quadrupole_coupling_size_MHz": 35.1, "highest_NQR_line_MHz": 10.0}}}, "ground_state": {"method": "r²SCAN", "program": "our DFT code", "energy_above_hull_meV_per_atom": 0, "magnetic_order": "ferromagnetic"}, "notes_on_the_results": {"notes": ["At Ni, a coarser mesh of k-points changes the gradient by 16%.", "By Löwdin's projections, Ni's d orbitals hold 8.78 electrons, and dxy + dx²−y² − (dxz + dyz)/2 − dz² is 0.00, with z along the axis of Vzz. These counts move charge from anions to cations, so they compare only between sites with like neighbours, and to about 0.03 electron. A positive imbalance makes Vzz more positive, but uneven p orbitals, which aren't counted, often outweigh it.", "The gradient at Pd1 and Pd2 is what is left of large parts that cancel. In our repeats of gradients over 0.3 × 10²¹ V/m² that passed our other checks, our DFT code's and VASP's sizes differed by over a quarter at 3 of 36 sites of Pd and 12 of 55 of Pt.", "At Fe, Pd1 and Pd2, a coarser mesh of k-points may change the gradient by up to a quarter, or by 0.04 × 10²¹ V/m² where it is small.", "Where the asymmetry is near 1, Vzz's sign and axis say little."]}, "run_times": {"this_property": ["Our DFT code, r²SCAN single point with electric field gradients, 2 runs (9 atoms, spin-polarised): 66 s (1,536 k-points) and 2.0 min (3,000 k-points) on 16 vCPUs (AMD EPYC).", "Our DFT code, r²SCAN single point (9 atoms, 648 k-points, spin-polarised): 46 s on 16 vCPUs (AMD EPYC).", "Together these used 63 vCPU-minutes."]}}